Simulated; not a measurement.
{"formula": "BiRuO4", "space_group": "C2/c", "property": "lattice thermal conductivity", "of": {"temperature_K": 300}, "method": {"name": "the phonons' Boltzmann equation with three-phonon, four-phonon and isotope scattering but none by spins, and wave-like tunnelling between branches, on forces from r²SCAN", "program": "The DFT code, phono3py 4.13 and FourPhonon 1.3, with our own scripts for the force constants", "known_error": "In our test of r²SCAN near 300 K on 44 crystals that are bonded in three dimensions, it lay typically 13% above single crystals' measured values and 50% above polycrystals', and one in ten was off by a factor of 2. None of those was a metal or a magnet, or held hydrogen."}, "notes": ["The crystal is taken as perfectly ordered, and any mixing of its elements on one kind of site, as in a solid solution, would usually lower the conductivity, and greatly if their masses differ widely.", "The conductivity is a mean over directions, for the perfect lattice as it is at 0 K, whether or not that survives to this temperature.", "The force constants were fitted to the forces in 118 randomly displaced supercells, with Born charges found by perturbation theory with PBEsol+U, on the crystal as relaxed in that, with a U of 3.5 eV on Ru.", "The forces are those of the antiferromagnetic state that was calculated, at 0 K. Heat that the spins carry is left out, and so is their scattering of phonons. That scattering would lower the lattice's part, above all where the spins are disordered. In our test at 300 K, MnF₂, MnO and MnTe, and NiO and Fe₂O₃ with a U, came out at 0.7 to 1.4 times their measured conductivities, but Cr₂O₃ at 3.4 times.", "The strongest bonds set the cubic forces' share, which says little of a loosely held atom.", "The carriers' medians are weighted by the heat that each mode carries, and that of the free path needn't be the product of the other two. These medians follow whichever modes still carry the heat, so more scattering can raise them.", "Branches are counted from the lowest at each wavevector.", "The phonons' mesh has 810 wavevectors, and a listed mode's share of the heat is that of all its equivalent wavevectors together. The modes nearest Γ also stand for the longer waves that the mesh misses, so their shares, and those of the lowest frequencies, depend on the mesh.", "Tunnelling between branches is in the conductivity, and is left out of the shares of the heat and of the medians.", "The heat capacity and the diffusivity too are the vibrations' alone.", "Wavevectors q are in the reciprocal axes of the conventional cell.", "The vibrations are calculated without spin–orbit coupling, which can shift them with such heavy atoms.", "The remaining notes are on the crystal's structure and ground state.", "The magnetic orders were compared without spin–orbit coupling, which is strong on Ru, and can change which is lowest.", "r²SCAN can choose the wrong magnetic order, or give one to a crystal that really has none."], "caution": "The crystal's structure or ground state is in some doubt; see the notes after the results.", "values": {"conductivity_W_per_m_K": 5.2, "conductivity_by_axis_W_per_m_K": {"a": 5.8, "b": 4.3, "c": 6.2}, "principal_conductivities_W_per_m_K": [4.3, 4.4, 7.0], "isotopically_pure_conductivity_W_per_m_K": 5.2, "conductivity_in_100_nm_grains_W_per_m_K": 3.8, "conductivity_by_axis_within_one_100_nm_grain_W_per_m_K": {"a": 4.1, "b": 3.1, "c": 4.6}, "frequency_below_which_heat_is_carried_in_100_nm_grains_cm-1": {"50%": 76, "90%": 290}, "percent_of_heat_by_the_lowest_three_branches_in_100_nm_grains": 47, "lattice_thermal_diffusivity_mm2_per_s": 2.0, "isochoric_heat_capacity_MJ_per_m3_K": 2.62, "heat_carriers": {"median_free_path_nm": 15, "median_speed_km_per_s": 2.1, "median_lifetime_ps": 9.4, "percent_of_heat_capacity_that_carries_half_the_heat": 2.0}, "frequency_below_which_heat_is_carried_cm-1": {"50%": 54, "90%": 251}, "percent_of_heat_by_frequency_cm-1": {"0 to 50": 46, "50 to 100": 22, "100 to 150": 11, "150 to 200": 6, "200 to 250": 5, "250 to 300": 4, "300 to 350": 2, "over 350": 4}, "percent_of_heat_by_branch": {"1": 18, "2": 22, "3": 20, "4": 7, "5": 5, "6": 3, "7 to 36": 25}, "modes_that_carry_the_most_heat": [{"branch": 3, "at": "q = (0, 0, 1/9)", "equivalent_wavevectors": 2, "frequency_cm-1": 32, "speed_km_per_s": 4.8, "lifetime_ps": 57, "percent_of_heat": 3.5}, {"branch": 3, "at": "q = (1/5, 0, 0)", "equivalent_wavevectors": 2, "frequency_cm-1": 31, "speed_km_per_s": 5.3, "lifetime_ps": 50, "percent_of_heat": 2.9}, {"branch": 3, "at": "q = (0, 1/9, 0)", "equivalent_wavevectors": 2, "frequency_cm-1": 36, "speed_km_per_s": 4.5, "lifetime_ps": 46, "percent_of_heat": 2.8}, {"branch": 2, "at": "q = (1/5, 0, 0)", "equivalent_wavevectors": 2, "frequency_cm-1": 15, "speed_km_per_s": 2.9, "lifetime_ps": 130, "percent_of_heat": 2.2}, {"branch": 1, "at": "q = (1/5, 0, −1/9)", "equivalent_wavevectors": 2, "frequency_cm-1": 24, "speed_km_per_s": 3.1, "lifetime_ps": 72, "percent_of_heat": 1.8}, {"branch": 2, "at": "q = (0, 1/9, 0)", "equivalent_wavevectors": 2, "frequency_cm-1": 28, "speed_km_per_s": 3.3, "lifetime_ps": 48, "percent_of_heat": 1.6}, {"branch": 1, "at": "q = (1/5, 1/9, 0)", "equivalent_wavevectors": 4, "frequency_cm-1": 27, "speed_km_per_s": 2.7, "lifetime_ps": 44, "percent_of_heat": 1.5}, {"branch": 2, "at": "q = (1/5, 1/9, 0)", "equivalent_wavevectors": 4, "frequency_cm-1": 32, "speed_km_per_s": 2.9, "lifetime_ps": 36, "percent_of_heat": 1.4}], "heat_capacity_weighted_anharmonic_linewidth_percent_of_frequency": 2.1, "cubic_forces_at_classical_thermal_displacements_percent_of_harmonic": 15, "four_phonon_percent_of_heat_carrying_phonons_scattering": 11, "tunnelling_percent_of_conductivity": 7}, "structure": {"cell": {"a": 11.837, "b": 4.838, "c": 5.386, "beta": 105.18}, "sites": [["Bi", "4e", 0, 0.2546, 0.25], ["Ru", "4c", 0.25, 0.25, 0], ["O", "8f", 0.0964, 0.4055, 0.9605], ["O", "8f", 0.1914, 0.0446, 0.6802]], "relaxed_in": "r²SCAN", "starting_structure": "a calculated one from the Open Quantum Materials Database"}, "ground_state": {"method": "r²SCAN", "program": "dft", "energy_above_hull_meV_per_atom": 0, "magnetic_order": "antiferromagnetic"}, "notes_on_the_results": {"notes": ["The direction of the lowest principal value lies along b.", "The conductivity would be 13% higher without four-phonon scattering, and unchanged in the relaxation-time approximation.", "Our own correction for the longest sound waves, which phono3py's mesh samples poorly, gives 11% of the conductivity.", "The grains' walls are taken to scatter every phonon. The conductivity in grains includes 0.37 W/(m K) of tunnelling, which was calculated again with the walls' scattering added to the modes' widths. The values by axis within one grain include tunnelling.", "Tunnelling isn't calculated again for the mean values without four-phonon scattering and with one isotope of each element, but is held at 0.37 W/(m K).", "By the fitted force constants, the lowest optical mode at Γ is 57 cm⁻¹, moving the atoms mostly along a, with 99% of its kinetic energy on Bi; and the lowest mode of the waves that double the cell, at the zone-boundary point q = (1, 0, 0), is 26 cm⁻¹, with 79% of its kinetic energy on Bi and 13% on Ru. Under 40 cm⁻¹ the fit can be off by tens of cm⁻¹, and can hide a weak instability. A mode can be low because its atoms are heavy, so these shares needn't show which atom is held most loosely.", "A separate calculation of its harmonic spectrum, by frozen waves, found no imaginary mode at its own wavevectors.", "The remaining notes are on the crystal's structure and ground state.", "Without a U, the gap in r²SCAN of a compound with moments on an open d shell can be several times too narrow."]}, "run_times": {"this_property": ["Drawing of randomly displaced supercells: 2 s on 4 vCPUs (Intel Xeon).", "r²SCAN single point, 122 runs (spin-polarised): from 30 s (36 atoms, 40 k-points) to 1.9 min (60 atoms, 60 k-points) on 16 vCPUs (AMD EPYC), summing to 1.8 h.", "PBEsol+U single point, 7 runs (12 atoms, spin-polarised): from 7 s to 11 s (both of those: 48 k-points, light settings) on 4 vCPUs (AMD EPYC), summing to 62 s.", "PBEsol+U single point, 2 runs (12 atoms, spin-polarised): 14 s (280 k-points) and 17 s (384 k-points) on 16 vCPUs (AMD EPYC).", "PBEsol+U relaxation (12 atoms, 128 k-points, spin-polarised, 8 steps): 19 s on 16 vCPUs (AMD EPYC).", "PBEsol+U search for the lowest filling of the orbitals (12 atoms, 16 k-points, spin-polarised, light settings): 6 s on 4 vCPUs (AMD EPYC).", "PBEsol+U single point with band energies, 2 runs (12 atoms, 280 k-points, spin-polarised): 16 s (bands at 58 k-points) and 28 s (bands at 468 k-points) on 16 vCPUs (AMD EPYC).", "PBEsol+U DFPT permittivity and Born charges with their ground state (12 atoms, 280 k-points, 420-point k-mesh for the density and further k-points of its own for the field's response, spin-polarised): 5.9 min on 16 vCPUs (AMD EPYC).", "phono3py and FourPhonon, phonon Boltzmann transport with three-phonon scattering and randomly sampled four-phonon processes, after a fit of force constants to given forces (12 atoms, 810 three-phonon q-points): 6.2 min on 16 vCPUs (AMD EPYC).", "Together these used 32 vCPU-hours."]}}